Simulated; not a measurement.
{"formula": "CaPd3Cu2", "space_group": "P6/mmm", "property": "electric field gradients and quadrupole couplings", "method": {"name": "r²SCAN", "program": "our DFT code", "known_error": "In our tests on 74 crystals, 83 quadrupole couplings of various elements lay typically 10% from the measured ones, and within 25% four times in five, though small ones can be far off."}, "notes": ["The gradients are for atoms at rest. Vzz is the tensor's principal value of largest size. A coupling is the size of eQVzz/h, for the isotope's tabulated quadrupole moment Q (Stone, IAEA, INDC(NDS)-0833, 2021).", "The gradient at Pd is what is left of large parts that cancel. In our repeats of gradients over 0.3 × 10²¹ V/m² that passed our other checks, our DFT code's and VASP's sizes differed by over a quarter at 3 of 36 sites of Pd and 12 of 55 of Pt."], "caution": "Some of these results are doubtful; see the notes after them.", "structure": {"cell": {"a": 5.346, "c": 4.073}, "sites": [["Ca", "1a", 0, 0, 0], ["Pd", "3g", 0.5, 0, 0.5], ["Cu", "2c", "1/3", "2/3", 0]], "relaxed_in": "r²SCAN", "starting_structure": "a calculated one from the Alexandria database"}, "values": {"sites": {"Ca": {"Vzz_1e21_V_per_m2": 1.38, "asymmetry": 0.0, "isotope": "43Ca", "quadrupole_coupling_size_MHz": 1.37, "highest_NQR_line_MHz": 0.293}, "Pd": {"Vzz_1e21_V_per_m2": -7.41, "asymmetry": 0.7, "isotope": "105Pd", "quadrupole_coupling_size_MHz": 118, "highest_NQR_line_MHz": 32.9}, "Cu": {"Vzz_1e21_V_per_m2": -4.7, "asymmetry": 0.0, "Vzz_axis": "along c", "isotope": "63Cu", "quadrupole_coupling_size_MHz": 25.0, "highest_NQR_line_MHz": 12.5}}}, "ground_state": {"method": "r²SCAN", "program": "our DFT code", "energy_above_hull_meV_per_atom": 44, "magnetic_order": "none"}, "notes_on_the_results": {"notes": ["By Löwdin's projections, Cu's d orbitals hold 9.78 electrons, and dxy + dx²−y² − (dxz + dyz)/2 − dz² is +0.04, with z along the axis of Vzz. These counts move charge from anions to cations, so they compare only between sites with like neighbours, and to about 0.03 electron. A positive imbalance makes Vzz more positive, but uneven p orbitals, which aren't counted, often outweigh it.", "At Ca and Pd, a coarser mesh of k-points may change the gradient by up to a quarter, or by 0.04 × 10²¹ V/m² where it is small."]}, "run_times": {"this_property": ["Our DFT code, r²SCAN single point with electric field gradients, 2 runs (6 atoms): 12 s (2,304 k-points) and 34 s (4,500 k-points) on 4 vCPUs (AMD EPYC).", "Our DFT code, r²SCAN single point (6 atoms, 972 k-points): 16 s on 4 vCPUs (AMD EPYC).", "Together these used 4.1 vCPU-minutes."]}}